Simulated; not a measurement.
{"formula": "Li2CeCl6", "space_group": "P-31c", "property": "one free layer's structure and bands, and the energy to peel it off the crystal", "method": {"name": "r²SCAN+rVV10, with HSE06 for the gap that is marked so", "program": "dft", "known_error": "In our tests its exfoliation energies lay within the wide scatter of measurements for three crystals and 35% under the one measurement for a fourth, the gaps of 11 monolayers were on average a fifth narrower than tunnelling spectra give on a substrate (which itself narrows them), and the ionisation energies of three dichalcogenides were within 0.15 eV of the usual values on a substrate, so that with the narrow gaps their affinities came out 0.4 to 0.6 eV too large, while wide-gap BN's ionisation energy was 1.5 eV too small. Those tests were all without HSE06."}, "notes": ["The layer's values leave out spin–orbit coupling.", "The shortest contact between the crystal's layers is Cl–Cl.", "The layer was relaxed with about 14 Å of vacuum between its images, keeping its symmetry, and wasn't tested for distortions or unstable vibrations. Its cell is converged to about 0.3% by its stress, with any steps made between relaxations in fixed cells.", "The space group and the ground state are the bulk crystal's, as are the sizes of the errors in the later notes, though their warnings about the method hold for the layer too.", "The remaining notes are on the crystal's structure and ground state.", "The gap of a halide in r²SCAN+rVV10 is typically 25 to 35% too narrow, by our tests."], "caution": "Some of these results are doubtful; see the notes after them.", "structure": {"free_layer": {"layer_group_in_its_standard_setting": "p-31m", "cell": {"a": 6.517, "b": 6.517, "gamma": 120.0}, "columns": ["element", "x", "y", "height_Å"], "atoms": [["Li", 0.3333, 0.6667, 0.0], ["Li", 0.6667, 0.3333, 0.0], ["Ce", 0.0, 0.0, 0.0], ["Cl", 0.0, 0.66, -1.412], ["Cl", 0.34, 0.34, -1.412], ["Cl", 0.66, 0.0, -1.412], ["Cl", 0.0, 0.34, 1.412], ["Cl", 0.34, 0.0, 1.412], ["Cl", 0.66, 0.66, 1.412]], "relaxed_in": "r²SCAN+rVV10"}, "bulk_crystal": {"cell": {"a": 6.517, "c": 11.685}, "sites": [["Li", "2a", 0, 0, 0.25], ["Li", "2c", "1/3", "2/3", 0.25], ["Ce", "2d", "2/3", "1/3", 0.25], ["Cl", "12i", 0.007, 0.3333, 0.1294]], "relaxed_in": "r²SCAN+rVV10", "starting_structure": "a guess, made by putting other elements into another crystal's structure, and relaxing or resizing it with learned potentials"}}, "values": {"exfoliation_energy_meV_per_Å2": 10.9, "exfoliation_energy_meV_per_atom": 45, "layer_band_gap_eV": 1.99, "layer_gap_is_direct": null, "layer_least_direct_gap_eV": 1.99, "layer_least_direct_gap_at": "K", "layer_band_gap_hse06_eV": 3.35, "layer_ionisation_energy_eV": 8.62, "layer_electron_affinity_eV": 6.63, "layer_magnetic_order": "none", "layer_thickness_between_outermost_nuclei_Å": 2.82, "layer_strain_when_freed_percent": 0.0, "layer_spacing_in_the_crystal_Å": 5.84, "shortest_contact_between_layers_Å": 3.71}, "ground_state": {"method": "r²SCAN+rVV10", "program": "dft", "energy_above_hull_meV_per_atom": 19, "magnetic_order": "none"}, "notes_on_the_results": {"notes": ["The layer's gap comes out indirect, with its valence top at K and its conduction bottom at Γ, but by under 0.1 eV, too little for the method to settle.", "In HSE06, by the DFT code, at the same positions and without spin–orbit coupling, the layer's gap is 3.35 eV, direct or nearly so. The crystal's gap in HSE06 is 3.22 eV."]}, "run_times": {"this_property": ["r²SCAN+rVV10 single point, 5 runs: from 7 s (9 atoms, 16 k-points, cell with vacuum) to 19 s (18 atoms, 48 k-points) on 4 vCPUs, summing to 64 s.", "r²SCAN+rVV10 single point, 3 runs (18 atoms, 48 k-points): 7 to 14 s each on 16 vCPUs, summing to 33 s.", "r²SCAN+rVV10 relaxation in a fixed cell, 2 runs (9 atoms, 16 k-points, cell with vacuum): 7 s (3 steps) and 24 s (4 steps) on 4 vCPUs.", "r²SCAN+rVV10 single point with band energies, 2 runs (9 atoms, 16 k-points, cell with vacuum): 12 s (bands at 20 k-points) and 24 s (bands at 18 k-points) on 4 vCPUs.", "HSE06 single point with band energies (9 atoms, 32 k-points, bands at 2 k-points, cell with vacuum): 85 s on 32 vCPUs (Intel Xeon).", "HSE06 single point with band energies (18 atoms, 32 k-points, bands at 1 k-point): 60 s on 16 vCPUs (AMD EPYC).", "Together these used 79 vCPU-minutes."]}}